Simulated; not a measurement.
{"formula": "ScRhSi2", "space_group": "Pnma", "property": "optical response and colour of a metal", "method": {"name": "r²SCAN", "program": "dft", "known_error": "In our tests on 21 metals, its reflectance near 633 nm missed the measured one by 4 percentage points in the median, but by 19 to 28 in copper, TiN and AuAl₂, and in an earlier test by 38 in VN."}, "notes": ["The spectrum is that of independent particles, without local fields or spin–orbit coupling. The free electrons' damping isn't calculated, but taken as 0.1 eV. The transitions between bands are smeared by 0.1 eV, and their lifetimes, which would smooth peaks and dips, are left out.", "A reflectance is a flat surface's at normal incidence, and the colour is that of its mirror reflection in daylight. They and ε are means over polarisations. The film is free-standing and has that mean ε, and the sunlight is AM1.5G. The sphere is far smaller than the wavelength, and a value for a range is a mean over photon energy. The dip is the lowest clear local minimum from 390 to 750 nm, and its place is only rough.", "The lowest plasmon is taken as the first energy at which ε₁ rises through zero with an ε₂ under 2, or under 5 if that zero is sharp. The strongest peak of energy loss can lie far higher. Over 8 eV ε₁ often grazes zero, so the plasmon can be many eV wide, and another zero could have counted. Its energy hasn't been tested against measurement."], "values": {"unscreened_plasma_energy_of_free_electrons_eV": 2.52, "least_unscreened_plasma_energy_over_polarisations_eV": 1.26, "polarisation_of_plasmon_and_onset": "along b", "lowest_plasmon_eV": 19.17, "interband_onset_eV": null, "reflectance_percent": {"450 nm": 52, "550 nm": 52, "633 nm": 49, "650 nm": 48}, "permittivity_at_633_nm": {"ε1": 18, "ε2": 20}, "dip_in_reflectance": {"wavelength_nm": 720, "reflectance_percent": 47}, "interband_ε2": {"0.5 eV": 24, "0.75 eV": 17, "1 eV": 21, "1.25 eV": 16, "1.5 eV": 17, "2 eV": 21, "3 eV": 20, "5 eV": 11}, "colour_CIELAB": {"L*": 77, "a*": -3, "b*": -1, "C*": 3}, "sunlight_absorbed_by_an_opaque_piece_percent": 50, "daylight_through_a_10_nm_film_percent": 17, "width_of_hyperbolic_range_eV": 0.02, "absorption_of_a_small_sphere_in_water_um2_per_um3": {"400 to 700 nm": 9.2, "700 to 1350 nm": 3.7}, "mean_interband_ε2_from_800_to_2500_nm": 19}, "structure": {"cell": {"a": 6.308, "b": 4.025, "c": 9.52}, "sites": [["Sc", "4c", 0.2391, 0.25, 0.3179], ["Rh", "4c", 0.0837, 0.25, 0.5991], ["Si", "4c", 0.2324, 0.25, 0.0284], ["Si", "4c", 0.4556, 0.25, 0.6579]], "relaxed_in": "r²SCAN", "starting_structure": "a measured one from the Crystallography Open Database"}, "ground_state": {"method": "r²SCAN", "program": "dft", "energy_above_hull_meV_per_atom": 0, "magnetic_order": "none"}, "notes_on_the_results": {"notes": ["The free electrons' plasma energy is 2.52 eV (2.2 along a, 3.5 along b and 1.3 along c). The plasmon is given for light polarised along b, where the crystal conducts best. That polarisation's ε₁ first rises through zero at 0.73 eV, but with an ε₂ of 23 that is too damped to count as a plasmon. The lowest zero that is sharp, or has little loss, is the plasmon at 19.17 eV.", "Up to 8 eV, the mean ε₂ of the transitions between bands has a local peak of 26 at 2.4 eV. For light polarised along b, the ε₂ of the transitions between bands is already over 1 at 0.3 eV, the lowest energy that is looked at, so no onset is given. A clear window, in which it stays under 1 just above the plasmon, is looked for only where the plasmon lies under 5 eV.", "At 633 nm, depending on the polarisation, it reflects 48% along a, 45% along b and 54% along c, a contrast of 9 points.", "The absorption of a small sphere of it in water has no strong, clear peak between 0.5 and 5 eV, but rises to 46 μm² per μm³ by 5 eV. The sphere's plasmon needs ε₁ near −3.5 and a small ε₂.", "From 4.57 eV to 5.82 eV, ε₁ is negative for one polarisation and positive for another, and that is the widest of several such stretches. But to count as hyperbolic it has to be larger in size than ε₂ in both, and no such range is 0.05 eV wide. Within that stretch it comes nearest at 5.52 eV, where ε is −2.7 + 11i along a, 1.5 + 9.0i along b and 0.34 + 10i along c."]}, "run_times": {"this_property": ["r²SCAN single point with independent-particle optics (16 atoms, 240 k-points, 114 empty bands): 41 min on 4 vCPUs (AMD EPYC)."]}}